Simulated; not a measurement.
{"material": "amorphous As₁₇Te₆₄Se₁₉", "nominal_atomic_percent": {"As": 17.0, "Se": 19.0, "Te": 64.0}, "how_its_cells_were_made": "A learned potential (a NEP) cooled 6 melts of about 100 atoms (starting temperature 1200 K) at 0.7 K/ps, under 0.3 GPa, and another, PET-MAD, annealed them. VASP, in r²SCAN+rVV10 without spin, then relaxed each glass's atoms and volume at 0 K. The melts were cooled under a load, which was chosen to bring six trial glasses near their measured densities. So fast a quench leaves more disorder than a real glass has, and the composition may really crystallise or unmix.", "cell": "Number 6 of 6. One cell's values scatter about the glass's.", "atoms_in_the_cell": {"As": 18, "Se": 19, "Te": 65}, "structure": {"method": "A learned potential's quench, last relaxed in r²SCAN+rVV10 by our DFT code.", "cubic_cell_side_angstrom": 15.148, "positions_angstrom": {"As": [[6.49, 12.1, 0.35], [2.73, 9.79, 14.97], [9.21, 4.38, 12.57], [1.51, 6.3, 14.0], [6.66, 7.57, 11.43], [6.81, 11.47, 4.09], [5.15, 11.69, 9.06], [4.51, 4.99, 12.29], [15.12, 15.01, 5.96], [6.44, 2.58, 4.31], [13.96, 15.03, 10.08], [10.21, 13.91, 2.12], [11.72, 5.27, 1.56], [3.22, 12.43, 4.33], [11.28, 12.54, 9.53], [11.63, 14.98, 5.59], [14.69, 10.14, 12.65], [0.72, 9.76, 2.64]], "Se": [[8.94, 7.41, 12.18], [10.38, 0.67, 3.62], [6.46, 4.14, 6.14], [2.96, 4.37, 14.0], [10.82, 10.71, 7.96], [14.22, 8.97, 6.79], [5.12, 12.08, 5.76], [6.53, 13.25, 2.48], [5.65, 14.1, 14.46], [0.62, 10.85, 0.49], [5.97, 6.49, 13.51], [1.39, 0.74, 7.47], [9.48, 4.1, 10.2], [13.33, 1.52, 5.99], [11.75, 8.27, 3.8], [13.11, 13.54, 8.35], [8.48, 12.58, 5.4], [14.86, 5.13, 14.96], [2.52, 7.56, 0.72]], "Te": [[6.27, 7.01, 4.26], [12.72, 10.89, 6.19], [6.98, 4.98, 9.68], [1.0, 0.23, 3.06], [0.39, 4.58, 2.47], [11.22, 10.25, 12.32], [8.79, 13.02, 14.2], [6.95, 0.41, 10.43], [12.15, 1.73, 10.65], [11.99, 2.99, 0.21], [2.27, 7.71, 5.86], [3.2, 6.79, 10.79], [11.82, 4.48, 13.02], [3.01, 10.16, 8.78], [5.85, 1.78, 0.95], [5.79, 4.22, 2.36], [9.59, 4.19, 5.19], [0.7, 5.56, 6.99], [12.1, 4.12, 3.96], [10.31, 11.87, 3.8], [14.26, 9.68, 10.06], [11.02, 0.08, 12.87], [8.59, 1.73, 13.13], [1.35, 11.76, 6.06], [1.31, 12.45, 9.78], [1.97, 2.47, 1.62], [2.1, 9.53, 12.44], [4.74, 1.73, 11.68], [13.25, 6.89, 5.27], [8.64, 1.97, 0.79], [5.36, 12.09, 11.69], [2.84, 14.77, 10.2], [5.54, 0.18, 7.03], [14.02, 3.46, 9.15], [14.89, 11.96, 3.79], [12.68, 13.42, 1.19], [4.8, 8.22, 7.43], [4.16, 5.28, 8.61], [5.46, 9.59, 12.91], [12.4, 5.66, 9.7], [6.97, 2.39, 8.16], [3.1, 2.78, 9.71], [14.87, 6.99, 10.14], [4.16, 1.43, 5.06], [9.78, 6.46, 6.81], [11.16, 10.93, 0.09], [10.21, 8.48, 10.19], [6.95, 9.86, 8.75], [3.29, 10.01, 3.23], [6.29, 8.26, 1.73], [9.15, 14.0, 8.69], [8.67, 11.46, 11.89], [13.37, 13.47, 12.15], [2.31, 13.23, 12.65], [12.57, 8.54, 0.64], [13.47, 0.64, 2.69], [3.72, 5.93, 4.08], [1.17, 3.58, 5.17], [0.17, 14.76, 13.67], [3.22, 14.1, 0.16], [9.17, 5.49, 1.05], [8.97, 8.29, 1.14], [13.46, 7.9, 13.24], [9.39, 8.46, 5.06], [10.27, 1.04, 7.49]]}}, "density": {"method": "The volume that VASP's r²SCAN+rVV10 gave after the learned potential's quench.", "known_error": "It was about 4% under the measured density in 32 chalcogenide glasses and films.", "g_per_cm3": 5.32}, "thermal_conductivity": {"method": "Calculated by the harmonic theory of Allen and Feldman, in r²SCAN+rVV10 without spin, by our plane-wave PAW DFT code. That relaxed the cell's atoms again at its volume, to 0.003 eV/Å, and found its force constants by perturbation theory, at 300 eV and Γ. They were interpolated to 4×4×4 wavevectors. The long-ranged forces of the Born charges are left out in this cell, where the filled and empty levels at that k-point, which may be a defect's, lie within 0.5 eV, and the levels there are smeared by 0.05 eV. A mode's diffusivity sums its couplings to the others by the heat flux, and we gave that sum's delta function a Gaussian's standard deviation of 0.27 meV, which is four spacings of the lower half of the modes. The modes have Bose–Einstein statistics, and the structure is frozen at every temperature. Anharmonicity, the long free paths of sound waves, any electrons' heat and a film's interfaces are left out.", "known_error": "It usually reads low, and it failed its check on changes. For about 35 chalcogenide glasses and films at room temperature, it gave a median of about 0.75 of the measured value, and 0.6 to 1.15 for eight in ten. Most bulk selenides read about 0.7, as did Ge₂Sb₂Te₅, the best-measured film, while one laboratory's films and two Te-rich glasses mostly read high. It followed the changes among bulk Ge–Ga–Se glasses, but among like tellurides it did worse than assuming none. Other temperatures are unchecked, and many such glasses soften or crystallise below 600 K.", "at_300_k_w_per_m_k": 0.129, "along_x_y_and_z_at_300_k_w_per_m_k": [0.137, 0.121, 0.128], "by_temperature_w_per_m_k": {"100 K": 0.122, "150 K": 0.126, "200 K": 0.128, "250 K": 0.128, "300 K": 0.129, "400 K": 0.129, "500 K": 0.129, "600 K": 0.129}}, "run_times": ["r²SCAN+rVV10 relaxation, perturbation theory and Allen–Feldman sums in our DFT code (102 atoms): 3,642 s on 16 vCPUs (AMD EPYC)."]}